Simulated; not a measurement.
{"formula": "AlPO4", "space_group": "C2", "property": "effective masses", "method": {"name": "r²SCAN without spin–orbit coupling or phonons, as the bare bands' conductivity masses, averaged over each edge's carriers at 300 K", "program": "The DFT code and BoltzTraP2 26.3.1", "known_error": "We have no test on bands as narrow as its holes', whose masses depend strongly on the functional, and whose real carriers often hop as small polarons, while in our tests the electrons' masses of 12 semiconductors were 8% off HSE06's."}, "notes": ["A carrier's mass is the harmonic mean over directions.", "The distance to the next band is the least at one k-point, among the states within 0.1 eV of the edge.", "A density-of-states mass gives the effective density of states at 300 K, and can lie under the conductivity mass where a band isn't parabolic.", "Coordinates of k are in the reciprocal axes of the conventional cell.", "The remaining notes are on the crystal's structure and ground state.", "A real form can lie above another if it is made at high pressure or temperature. DFT can also misrank two forms, as r²SCAN puts rutile above anatase, and hcp Co above bcc.", "The gap in r²SCAN is typically 20 to 30% too narrow, by our tests."], "caution": "The crystal's structure or ground state is in some doubt; see the notes after the results.", "values": {"electron_mass_mₑ": 0.59, "electron_masses_by_direction_mₑ": {"along b": 0.58, "across that direction": 0.6}, "electron_density_of_states_mass_mₑ": 0.59, "effective_density_of_conduction_states_at_300_K_per_cm3": 1.1e+19, "conduction_bottom_at": "Γ", "distance_to_the_next_conduction_band_eV": 0.62, "hole_mass_mₑ": 19, "hole_masses_by_direction_mₑ": {"at 6° from the normal to the bc plane": 13, "along b": 23, "at 6° from c": 30}, "hole_density_of_states_mass_mₑ": 12, "effective_density_of_valence_states_at_300_K_per_cm3": 1e+21, "valence_top_at": "zone-boundary point k = (1, 0, 0)", "distance_to_the_next_valence_band_eV": 0.0}, "structure": {"cell": {"a": 16.667, "b": 5.137, "c": 13.603, "beta": 91.35}, "sites": [["Al", "4c", 0.0494, 0, 0.2315], ["Al", "4c", 0.1483, 0.3942, 0.537], ["Al", "4c", 0.1679, 0.512, 0.9148], ["P", "4c", 0.054, 0.5002, 0.731], ["P", "4c", 0.146, 1.0114, 0.0391], ["P", "4c", 0.1649, 0.8946, 0.4129], ["O", "4c", 0.014, 0.3169, 0.2419], ["O", "4c", 0.0262, 0.7815, 0.7413], ["O", "4c", 0.0809, 0.9497, 0.1121], ["O", "4c", 0.0772, 0.4512, 0.6249], ["O", "4c", 0.1401, 0.6189, 0.4414], ["O", "4c", 0.1322, 0.0848, 0.4888], ["O", "4c", 0.1337, 0.2877, 1.0001], ["O", "4c", 0.1272, 0.4536, 0.7986], ["O", "4c", 0.1313, 0.9569, 0.3109], ["O", "4c", 0.1399, 0.8215, 0.9528], ["O", "4c", 0.2283, 0.987, 0.0908], ["O", "4c", 0.2438, 0.4171, 0.5902]], "relaxed_in": "r²SCAN", "starting_structure": "a measured one from the Crystallography Open Database"}, "ground_state": {"method": "r²SCAN", "program": "dft", "energy_above_hull_meV_per_atom": 14, "magnetic_order": "none"}, "notes_on_the_results": {"notes": ["The remaining notes are on the crystal's structure and ground state.", "The crystal's relaxation moved far from the starting structure.", "The crystal lies 14 meV per atom above another structure of this formula, a measured one (COD 9010367) in space group P3_121."]}, "run_times": {"this_property": ["r²SCAN single point with band energies, 6 runs (36 atoms, 24 k-points): from 20 s (bands at 34 k-points) to 92 s (bands at 320 k-points) on 16 vCPUs (AMD EPYC), summing to 4.8 min.", "BoltzTraP2, band interpolation and Boltzmann transport (36 atoms, 13 bands, 402 irreducible k-points): 12 s on 4 vCPUs (Intel Xeon).", "Together these used 78 vCPU-minutes."]}}